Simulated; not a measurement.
{"formula": "CaIr2", "space_group": "Fd-3m", "property": "core-level shift in X-ray photoemission", "of": {"line": "Ca 2p", "reference": "calcium, in space group 225"}, "method": {"name": "r²SCAN without spin–orbit coupling, with a core electron lifted to the Fermi level on one atom in a supercell of 48 atoms, and the valence electrons relaxed (ΔSCF). Our own script subtracts the reference crystal's result", "program": "VASP 6.6.1", "known_error": "Our only tests on magnets were ten lines of Fe, Co, Ni, NiO, Co₃Sn₂S₂, CuBi₂O₄ and VN (to which r²SCAN gives moments), of which divalent Cu's lay 1.5 eV below the measured one, and the others from 0.7 below to 0.4 above, while in ionic oxides without moments most lines were about 1 eV too high."}, "notes": ["A positive shift is a higher binding energy than the reference's. The initial-state part is from the level's depth in the ground state, and the screening part is positive where the hole is screened less well than in the reference. Satellites, vibrations and surfaces are left out.", "The level's depth is from the crystal's own cell, and the screening part from two runs of the supercell with the same settings, with the hole and without. There the hole's atom is a species of its own, and the others may have softer PAW files.", "The reference was calculated at its measured structure.", "The remaining notes are on the crystal's structure and ground state.", "A real form can lie above another if it is made at high pressure or temperature. DFT can also misrank two forms, as r²SCAN puts rutile above anatase, and hcp Co above bcc."], "caution": "The crystal's structure or ground state is in some doubt; see the notes after the results.", "values": {"binding_energy_from_the_fermi_level_eV": 344.53, "binding_energy_shift_eV": -1.67, "initial_state_part_eV": -2.51, "screening_part_eV": 0.84, "counted_from": "the Fermi level", "reference_counted_from": "the Fermi level"}, "structure": {"origin_choice": 2, "cell": {"a": 7.53}, "sites": [["Ca", "8a", 0.125, 0.125, 0.125], ["Ir", "16d", 0.5, 0.5, 0.5]], "relaxed_in": "r²SCAN", "starting_structure": "a calculated one from the Materials Project"}, "ground_state": {"method": "r²SCAN", "program": "our DFT code", "energy_above_hull_meV_per_atom": 21, "magnetic_order": "ferromagnetic"}, "notes_on_the_results": {"notes": ["The spins were started in the crystal's ferromagnetic order. The reference, calcium, is calculated with no moments allowed, so any shift includes what the moments themselves do.", "The remaining notes are on the crystal's structure and ground state.", "The crystal lies 21 meV per atom above another structure of this formula, one built by analogy with a form of MgIr₂, in space group P6_3/mmc.", "DFT often gives a metal weak moments that the real one lacks, so this one's may not be real.", "Spin–orbit coupling takes the ground state's density of states at the Fermi level from 0.61 to 0.90 per eV per atom. So large a change may come from a sharp peak, and is then unreliable.", "Spin–orbit coupling takes the ground state's largest spin moment from 0.22 to 0.10 μB."]}, "run_times": {"this_property": ["VASP, r²SCAN ground state with its core levels, 2 runs: 11 s (1 atom, 17×17×17 k-mesh) and 1.8 min (6 atoms, 1,024 k-points, spin-polarised) on 16 vCPUs.", "VASP, r²SCAN ΔSCF core-level binding energy from a ground state and a core-hole run, 2 runs (3×3×3 k-mesh): 15 min (27 atoms) and 19 min (48 atoms, spin-polarised) on 16 vCPUs (AMD EPYC).", "Together these used 9.6 vCPU-hours.", "Its runs, timed or not, include those on its reference."]}}